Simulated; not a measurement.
{"material": "amorphous Ge₃₀P₁₀Se₆₀", "nominal_atomic_percent": {"Ge": 30.0, "P": 10.0, "Se": 60.0}, "how_its_cells_were_made": "A learned potential (a NEP) cooled 6 melts of about 100 atoms (starting temperature 1200 K) at 0.7 K/ps, under 0.3 GPa, and another, PET-MAD, annealed them. VASP, in r²SCAN+rVV10 without spin, then relaxed each glass's atoms and volume at 0 K. The melts were cooled under a load, which was chosen to bring six trial glasses near their measured densities. So fast a quench leaves more disorder than a real glass has, and the composition may really crystallise or unmix.", "cell": "Number 3 of 6. One cell's values scatter about the glass's.", "atoms_in_the_cell": {"Ge": 30, "P": 10, "Se": 60}, "structure": {"method": "A learned potential's quench, last relaxed in r²SCAN+rVV10 by our DFT code.", "cubic_cell_side_angstrom": 14.36, "positions_angstrom": {"Ge": [[14.31, 1.6, 6.59], [1.23, 2.8, 13.54], [0.37, 5.0, 2.04], [12.16, 11.88, 13.42], [0.54, 8.63, 6.45], [8.55, 11.37, 12.04], [10.51, 10.71, 10.45], [6.2, 1.33, 5.28], [8.47, 3.67, 3.75], [8.09, 0.77, 2.19], [1.63, 6.65, 9.18], [8.31, 8.14, 10.29], [4.68, 10.39, 2.5], [10.0, 1.39, 10.9], [3.36, 12.59, 10.87], [2.72, 6.01, 11.89], [12.8, 4.4, 12.35], [12.5, 7.45, 3.4], [11.23, 7.11, 13.82], [11.62, 0.76, 7.79], [4.06, 0.59, 12.72], [4.64, 7.37, 0.43], [2.18, 10.25, 9.23], [8.47, 6.44, 1.23], [9.59, 9.26, 7.18], [2.76, 2.52, 5.59], [8.02, 0.79, 8.35], [13.14, 13.3, 1.56], [10.34, 7.54, 4.64], [2.63, 9.61, 5.49]], "P": [[7.72, 0.95, 13.31], [8.71, 14.02, 11.82], [4.43, 6.99, 3.74], [9.18, 3.97, 13.04], [2.65, 5.87, 4.52], [10.41, 1.16, 1.93], [1.5, 11.77, 2.97], [9.79, 5.64, 11.63], [12.76, 7.86, 1.14], [4.87, 9.72, 6.17]], "Se": [[6.59, 5.77, 0.09], [3.82, 11.89, 8.65], [9.61, 0.22, 6.67], [0.66, 13.88, 2.9], [13.38, 11.03, 0.97], [5.51, 7.61, 5.69], [10.74, 11.15, 8.05], [9.98, 11.34, 14.05], [4.15, 1.28, 4.12], [10.67, 8.33, 10.36], [13.25, 13.84, 6.63], [7.5, 13.5, 9.99], [0.66, 2.52, 4.52], [3.0, 4.84, 9.81], [2.82, 0.52, 10.7], [5.89, 2.13, 12.67], [2.65, 4.57, 2.67], [11.46, 4.85, 10.3], [3.39, 12.2, 1.72], [12.86, 14.19, 13.75], [1.85, 10.87, 11.49], [3.72, 4.63, 6.13], [3.34, 8.26, 8.77], [11.79, 0.09, 10.04], [2.96, 8.72, 3.19], [4.41, 7.57, 12.29], [7.07, 13.79, 0.51], [8.89, 2.79, 9.31], [7.49, 9.1, 8.27], [0.46, 7.03, 0.82], [7.28, 3.39, 5.76], [12.74, 11.15, 11.26], [10.91, 2.49, 12.88], [13.38, 5.33, 3.97], [2.95, 4.44, 13.65], [4.86, 12.71, 12.72], [8.37, 6.12, 3.72], [9.53, 8.45, 0.83], [1.97, 11.89, 5.21], [7.48, 14.01, 4.19], [0.27, 6.4, 7.25], [7.98, 5.76, 10.29], [12.57, 2.94, 7.49], [13.93, 3.06, 0.92], [10.24, 4.88, 0.56], [5.81, 0.62, 7.48], [0.06, 10.22, 8.17], [0.58, 7.01, 11.3], [5.67, 11.09, 4.59], [10.6, 2.64, 3.72], [0.06, 2.73, 11.51], [7.28, 9.23, 12.07], [2.47, 0.96, 0.09], [11.16, 13.63, 2.91], [9.3, 9.65, 4.82], [6.1, 9.42, 0.96], [7.14, 2.94, 1.95], [10.63, 7.1, 6.95], [2.09, 1.51, 7.61], [13.47, 9.28, 4.65]]}}, "density": {"method": "The volume that VASP's r²SCAN+rVV10 gave after the learned potential's quench.", "known_error": "It was about 4% under the measured density in 32 chalcogenide glasses and films.", "g_per_cm3": 4.05}, "thermal_conductivity": {"method": "Calculated by the harmonic theory of Allen and Feldman, in r²SCAN+rVV10 without spin, by our plane-wave PAW DFT code. That relaxed the cell's atoms again at its volume, to 0.003 eV/Å, and found its force constants by perturbation theory, at 300 eV and Γ. They were interpolated to 4×4×4 wavevectors, with the long-ranged forces of the Born charges. A mode's diffusivity sums its couplings to the others by the heat flux, and we gave that sum's delta function a Gaussian's standard deviation of 0.44 meV, which is four spacings of the lower half of the modes. The modes have Bose–Einstein statistics, and the structure is frozen at every temperature. Anharmonicity, the long free paths of sound waves, any electrons' heat and a film's interfaces are left out.", "known_error": "It usually reads low, and it failed its check on changes. For about 35 chalcogenide glasses and films at room temperature, it gave a median of about 0.75 of the measured value, and 0.6 to 1.15 for eight in ten. Most bulk selenides read about 0.7, as did Ge₂Sb₂Te₅, the best-measured film, while one laboratory's films and two Te-rich glasses mostly read high. It followed the changes among bulk Ge–Ga–Se glasses, but among like tellurides it did worse than assuming none. Other temperatures are unchecked, and many such glasses soften or crystallise below 600 K.", "at_300_k_w_per_m_k": 0.163, "along_x_y_and_z_at_300_k_w_per_m_k": [0.162, 0.144, 0.184], "by_temperature_w_per_m_k": {"100 K": 0.143, "150 K": 0.154, "200 K": 0.159, "250 K": 0.162, "300 K": 0.163, "400 K": 0.165, "500 K": 0.166, "600 K": 0.166}}, "dielectric_response": {"method": "Perturbation theory in r²SCAN+rVV10 by our DFT code, on one shifted k-point, with the ions' part from the harmonic modes at Γ. One soft mode can dominate that part in a cell.", "known_error": "These weren't checked against measurements, and defect levels in a quenched cell's gap can inflate them. In 99 chalcogenide cells the electronic constant was a median 6% above that of a method in VASP, and the static one 9%. In this cell, the program warned that the k-points may be too few for this response.", "electronic_dielectric_constant": 7.04, "static_dielectric_constant": 9.93, "mean_born_charges_e": {"Ge": 2.24, "P": 0.69, "Se": -1.24}}, "run_times": ["r²SCAN+rVV10 relaxation, perturbation theory with a field and Allen–Feldman sums in our DFT code (100 atoms): 915 s on 16 vCPUs (AMD EPYC)."]}